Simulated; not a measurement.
{"formula": "CdZnSn2As4", "space_group": "I-4", "property": "electronic permittivity and Born charges", "method": {"name": "HSE06 perturbation theory, with the ions held, on the structure from r²SCAN+rVV10", "program": "dft", "known_error": "In our tests of HSE06 on 19 crystals without moments, the electronic permittivity was typically 2% from the measured one, and at worst 35% too low."}, "notes": ["The structure's stability wasn't tested in HSE06.", "The remaining notes are on the crystal's structure and ground state.", "The ground state's two gaps alone don't show whether spin–orbit coupling has inverted the bands."], "caution": "Some of these results are doubtful; see the notes after them.", "values": {"electronic_permittivity": null, "refractive_index": null, "principal_refractive_indices": null, "birefringence": null, "reflectance_below_the_gap": null, "electronic_polarisability_Å3_per_formula_unit": null, "electronic_permittivity_tensor": null, "born_charges_e": null}, "structure": {"cell": {"a": 5.968, "c": 11.878}, "sites": [["Cd", "2a", 0, 0, 0], ["Zn", "2c", 0, 0.5, 0.25], ["Sn", "2b", 0, 0, 0.5], ["Sn", "2d", 0, 0.5, 0.75], ["As", "8g", 0.2377, 0.2601, 0.3698]], "relaxed_in": "r²SCAN+rVV10", "starting_structure": "a calculated one from the Open Quantum Materials Database"}, "ground_state": {"method": "r²SCAN+rVV10", "program": "dft", "energy_above_hull_meV_per_atom": 6, "magnetic_order": "none"}, "notes_on_the_results": {"notes": ["The numbers that follow are only as calculated, and are too unsure to count as results. The response to a field didn't converge with the k-points of our usual mesh, and no finer one was run.", "Electronic permittivity ε∞, with the ions held: 11.33 in the plane of a and b and 11.79 along c, with a mean of 11.48. Well below the gap and above the vibrations, the mean gives a refractive index of 3.388, and the birefringence is 0.068, with the higher index for a field along c.", "Born charges in e, as means over directions: Cd +2.16, Zn +2.05, Sn1 +2.30 (principal values +2.16, +2.16 and +2.57), Sn2 +2.33, As −2.21 (principal values −2.50, −2.13 and −2.01).", "Where the gap without exact exchange is narrow or closed, as it is here, HSE06's electronic permittivity can be far off.", "Spin–orbit coupling more than halves the gap in r²SCAN+rVV10, so these values, which leave it out, may be far off.", "The remaining notes are on the crystal's structure and ground state.", "In r²SCAN+rVV10, a gap as narrow as this crystal's is often half the real one, or less."]}, "run_times": {"this_property": ["HSE06 single point (8 atoms, 36 k-points): 39 s on 16 vCPUs (AMD EPYC).", "HSE06 DFPT permittivity and Born charges with their ground state (8 atoms, 36 k-points): 11 min on 16 vCPUs (AMD EPYC).", "Together these used 3.2 vCPU-hours."]}}